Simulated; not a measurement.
{"material": "amorphous SiO₂/largely crystalline HfO₂ with an oxide layer of 50% Lu and 50% Pa", "family": "dipole layers between amorphous silica and largely crystalline hafnia", "design": {"dopant": "Lu", "codopant": "Pa", "share": 50}, "added_cations_1e14_per_cm2": {"Lu": 3.63, "Pa": 3.63}, "method": "Learned potentials made this structure. NEP89 quenched the two films, and PET-MAD relaxed them, and then, with every mass set to 25 u, melted the middle of the stack at 5000 K, held it at 3200 K for 4.5 ps, cooled it to 1400 K in 9 ps and then to 100 K, and relaxed it. r²SCAN at 500 eV (PAW, Γ point, dipole correction) then relaxed it for up to 12 steps, towards 0.12 eV/Å. Atoms tagged 0 stayed where the potentials put them, and those tagged 2 moved as one body. The undoped stacks' and crystalline oxides' values were calculated beforehand in the DFT code, with the same PAW files. A threshold shift is the vacuum step of a blank, which is the same stack with a layer of HfO₂, less this stack's.", "check_against_measurements": "This method missed its check: for six elements, differences between mean shifts were 0.32 V off, where 0.25 was allowed and predicting no change gives 0.44. That supports a large change's direction, and not its size. The other quantities are unchecked. No measured shift was compared for Lu. No measured shift was compared for Pa.", "limits": "There is no silicon channel, gate metal or fixed charge, and the layer was put at the interface by hand. The potentials have no explicit long-range electrostatics. PET-MAD's energies favour large dipoles more than r²SCAN's do, so it probably exaggerates differences between layers. The slab's free faces can set its gap. The melt's height is fixed by an assumed volume for each oxide, which the added thickness mostly repeats.", "note": "This is one small glass. Its step scatters from glass to glass by 0.6 to 1.2 V, depending on the layer, so only the mean of many is a prediction. A state's shares are as the DFT code divides it among the atoms, and another division would give other shares.", "zero_of_the_shifts": "The blank only adds HfO₂ to HfO₂, which should shift nothing, yet its vacuum step lies 0.26 ± 0.05 V from that of the stack with no layer, for an unknown cause. So the zero of these shifts is unsure by about that much, and those from the blank were mostly more negative than the measured ones.", "threshold_shift_of_all_cells_V": {"mean": 0.011, "standard_error": 0.061, "cells": 128, "mean_from_the_stack_with_no_layer": 0.276}, "r2SCAN": {"vacuum_step_hafnia_less_silica_eV": -0.17, "slab_gap_eV": 2.64, "highest_filled_state_shares": {"O": 0.95, "Si": 0.0, "Hf": 0.04, "Lu": 0.0, "Pa": 0.0}, "lowest_empty_state_shares": {"O": 0.1, "Si": 0.0, "Hf": 0.0, "Lu": 0.0, "Pa": 0.89}, "threshold_shift_V": -1.457, "largest_force_left_eV_per_angstrom": 0.06, "dopants": {"Lu": {"effective_coordination_number": 5.13, "oxygen_bond_angstrom": 2.189, "share_of_its_oxygens_on_Si": 0.42, "share_of_its_oxygens_on_Hf": 0.47}, "Pa": {"effective_coordination_number": 4.96, "oxygen_bond_angstrom": 2.15, "share_of_its_oxygens_on_Si": 0.44, "share_of_its_oxygens_on_Hf": 0.31}}, "Si_O_Si_bridges": 41, "oxygens_on_one_Si": 14, "O_O_bonds": 0}, "structure_from_the_learned_potentials": {"cell_angstrom": [10.5, 10.5, 30.0], "elements": "O O O Si O Si Si Si O O O O O O Si O Si Si O O O O O O Si O Si O O Si Si Si O Si O O O Si Si O O O O O O O O Si O O O Si O Si O O O O O O Si O Si O Si O Si O Si O Si O O O O O O O Hf O O O O O O Hf Hf Hf O Hf O Hf O O Hf O O O O O O O O O O Hf O O Hf O O O O Hf O Hf Hf O O O O Hf O Hf O O Hf O O O Hf Hf O O Hf Hf Hf Hf O Hf Hf O O Hf O Lu O O O O O O O Lu O Pa O O Lu O O O Pa Pa O Pa O Lu", "tags": "101000111111111001111000110001010101111100111011101011100000001001110000112112112122122211111222121211211222112211112222212112211111212222212221111111111111111111111111", "positions_angstrom": [[7.251, 9.545, 12.099], [4.009, 0.845, 6.053], [2.088, 10.022, 12.416], [4.506, 9.771, 6.168], [3.148, 3.468, 6.521], [2.521, 4.906, 7.117], [2.93, 4.71, 10.021], [8.464, 3.052, 9.322], [7.514, 2.495, 16.134], [7.48, 4.934, 12.86], [9.758, 3.809, 16.65], [0.752, 1.672, 11.682], [1.47, 4.144, 10.548], [9.396, 7.875, 17.014], [8.896, 2.438, 16.925], [4.399, 2.02, 8.413], [7.486, 9.611, 6.36], [5.332, 2.831, 9.669], [4.69, 3.096, 14.953], [0.087, 3.907, 12.877], [9.899, 9.867, 12.406], [7.993, 0.663, 6.218], [10.472, 0.589, 6.603], [8.596, 8.468, 5.945], [5.739, 9.469, 11.592], [6.078, 5.508, 10.767], [9.773, 7.464, 6.501], [3.448, 8.718, 5.457], [9.188, 4.302, 8.631], [3.459, 10.024, 13.419], [3.411, 1.947, 7.116], [6.173, 4.411, 12.007], [0.634, 7.739, 5.612], [0.279, 3.228, 11.441], [2.069, 1.305, 7.774], [5.057, 7.946, 11.58], [7.079, 6.693, 14.947], [8.713, 8.849, 11.917], [8.041, 6.212, 13.741], [6.105, 2.928, 11.272], [2.666, 6.396, 6.409], [0.243, 10.16, 8.998], [9.021, 8.569, 10.349], [4.03, 3.586, 10.306], [9.447, 5.872, 14.52], [9.349, 5.873, 6.428], [5.741, 9.926, 10.04], [0.653, 0.391, 12.69], [1.091, 7.98, 10.321], [8.902, 1.745, 8.497], [6.81, 3.119, 8.997], [9.834, 4.478, 7.142], [3.493, 6.162, 10.725], [4.098, 4.443, 14.319], [9.275, 3.085, 10.745], [1.863, 9.152, 7.297], [10.144, 7.732, 8.078], [6.03, 9.548, 5.587], [9.42, 3.087, 6.337], [0.948, 4.583, 7.291], [9.185, 1.55, 6.896], [3.348, 5.159, 8.474], [5.095, 6.732, 10.484], [7.209, 9.273, 7.922], [2.166, 7.961, 6.183], [4.892, 4.707, 12.921], [10.402, 8.599, 9.442], [4.316, 5.728, 15.31], [1.078, 0.036, 7.659], [4.611, 9.432, 7.766], [5.838, 8.989, 8.72], [5.655, 7.423, 9.109], [1.764, 2.878, 15.928], [3.532, 2.638, 19.143], [1.603, 4.307, 24.49], [8.218, 4.21, 20.494], [0.578, 6.198, 18.859], [4.042, 0.798, 24.54], [9.871, 0.792, 19.168], [5.738, 4.212, 20.763], [1.638, 2.56, 22.534], [0.496, 9.573, 18.887], [1.602, 0.806, 24.487], [6.855, 7.801, 24.491], [0.694, 2.396, 18.906], [5.48, 4.301, 23.017], [0.231, 4.303, 23.015], [8.148, 6.05, 24.115], [3.828, 1.074, 17.139], [7.128, 2.477, 20.299], [1.321, 6.337, 15.825], [1.865, 6.108, 20.404], [0.842, 7.61, 13.451], [4.045, 4.3, 24.541], [5.479, 0.799, 23.018], [9.292, 0.802, 24.543], [0.477, 7.827, 20.867], [1.64, 9.551, 22.533], [1.65, 9.167, 16.038], [9.295, 4.302, 24.541], [8.422, 9.639, 18.646], [2.98, 4.433, 20.706], [9.611, 2.554, 22.725], [6.205, 0.16, 16.161], [8.502, 6.117, 18.778], [8.146, 9.549, 24.116], [9.616, 9.555, 22.727], [4.363, 2.549, 22.728], [7.136, 9.58, 20.422], [5.731, 0.763, 20.878], [6.89, 6.052, 22.532], [9.614, 6.052, 22.722], [5.87, 6.143, 18.895], [5.534, 2.21, 16.537], [5.744, 7.849, 20.859], [1.945, 2.602, 20.461], [8.145, 2.551, 24.118], [4.364, 9.548, 22.725], [6.891, 9.546, 22.534], [6.854, 4.304, 24.488], [1.604, 7.8, 24.484], [4.427, 4.449, 19.229], [1.64, 6.048, 22.529], [9.756, 7.76, 19.113], [3.281, 9.471, 18.839], [4.365, 6.049, 22.725], [0.228, 0.805, 23.018], [8.311, 0.827, 20.558], [2.974, 0.751, 20.647], [6.033, 1.936, 18.637], [1.876, 9.517, 20.417], [4.39, 0.727, 19.166], [9.296, 7.8, 24.537], [0.483, 0.764, 20.902], [0.231, 7.801, 23.013], [5.483, 7.799, 23.018], [2.895, 6.049, 24.113], [2.894, 2.551, 24.116], [4.044, 7.799, 24.541], [7.24, 6.025, 20.382], [2.896, 9.548, 24.115], [6.888, 2.55, 22.535], [6.851, 0.8, 24.488], [4.505, 7.834, 19.188], [8.587, 2.495, 18.582], [6.002, 5.894, 16.635], [2.532, 4.54, 13.898], [0.51, 4.312, 20.856], [4.732, 10.363, 12.459], [0.608, 0.753, 14.254], [3.509, 8.451, 13.83], [3.031, 7.796, 20.678], [8.524, 9.294, 15.093], [9.848, 4.372, 19.026], [5.251, 4.061, 17.384], [1.817, 0.854, 16.139], [5.027, 7.783, 16.972], [3.304, 0.568, 14.581], [3.224, 7.54, 15.77], [5.865, 9.506, 18.829], [9.836, 1.078, 16.924], [8.541, 7.459, 12.763], [7.315, 9.193, 16.725], [10.358, 8.01, 15.183], [8.285, 7.864, 20.569], [0.65, 4.45, 14.918], [3.327, 6.127, 18.774], [2.249, 7.757, 11.976]]}, "structure_after_r2SCAN": {"cell_angstrom": [10.5, 10.5, 30.0], "elements": "O O O Si O Si Si Si O O O O O O Si O Si Si O O O O O O Si O Si O O Si Si Si O Si O O O Si Si O O O O O O O O Si O O O Si O Si O O O O O O Si O Si O Si O Si O Si O Si O O O O O O O Hf O O O O O O Hf Hf Hf O Hf O Hf O O Hf O O O O O O O O O O Hf O O Hf O O O O Hf O Hf Hf O O O O Hf O Hf O O Hf O O O Hf Hf O O Hf Hf Hf Hf O Hf Hf O O Hf O Lu O O O O O O O Lu O Pa O O Lu O O O Pa Pa O Pa O Lu", "tags": "101000111111111001111000110001010101111100111011101011100000001001110000112112112122122211111222121211211222112211112222212112211111212222212221111111111111111111111111", "positions_angstrom": [[7.305, 9.552, 12.074], [4.009, 0.845, 6.053], [2.128, 9.997, 12.31], [4.506, 9.771, 6.168], [3.148, 3.468, 6.521], [2.521, 4.906, 7.117], [2.946, 4.7, 10.018], [8.454, 3.052, 9.312], [7.489, 2.481, 15.9], [7.549, 4.864, 12.755], [9.748, 3.744, 16.442], [0.782, 1.645, 11.573], [1.475, 4.145, 10.517], [9.301, 7.815, 16.787], [8.866, 2.38, 16.703], [4.399, 2.02, 8.413], [7.486, 9.611, 6.36], [5.336, 2.815, 9.651], [4.677, 3.07, 14.738], [0.094, 3.852, 12.827], [9.95, 9.829, 12.327], [7.993, 0.663, 6.218], [10.472, 0.589, 6.603], [8.596, 8.468, 5.945], [5.79, 9.44, 11.586], [6.134, 5.46, 10.675], [9.773, 7.464, 6.501], [3.448, 8.718, 5.457], [9.188, 4.302, 8.631], [3.472, 9.998, 13.348], [3.411, 1.947, 7.116], [6.216, 4.378, 11.93], [0.634, 7.739, 5.612], [0.288, 3.2, 11.381], [2.069, 1.305, 7.774], [5.17, 7.895, 11.591], [7.086, 6.631, 14.803], [8.743, 8.83, 11.867], [8.075, 6.154, 13.628], [6.109, 2.885, 11.234], [2.666, 6.396, 6.409], [0.243, 10.16, 8.998], [9.031, 8.545, 10.302], [4.036, 3.57, 10.288], [9.475, 5.841, 14.42], [9.349, 5.873, 6.428], [5.746, 9.917, 10.039], [0.696, 0.365, 12.582], [1.135, 7.977, 10.263], [8.902, 1.745, 8.497], [6.811, 3.113, 8.967], [9.834, 4.478, 7.142], [3.545, 6.143, 10.709], [4.095, 4.449, 14.165], [9.272, 3.065, 10.726], [1.863, 9.152, 7.297], [10.144, 7.732, 8.078], [6.03, 9.548, 5.587], [9.42, 3.087, 6.337], [0.948, 4.583, 7.291], [9.185, 1.55, 6.896], [3.348, 5.159, 8.474], [5.149, 6.699, 10.48], [7.209, 9.273, 7.922], [2.166, 7.961, 6.183], [4.95, 4.775, 12.819], [10.422, 8.595, 9.43], [4.289, 5.702, 15.198], [1.078, 0.036, 7.659], [4.611, 9.432, 7.766], [5.838, 8.989, 8.72], [5.655, 7.423, 9.109], [1.75, 2.835, 15.731], [3.527, 2.568, 18.95], [1.574, 4.231, 24.249], [8.194, 4.14, 20.264], [0.532, 6.136, 18.619], [4.013, 0.722, 24.299], [9.832, 0.714, 18.947], [5.71, 4.133, 20.525], [1.609, 2.484, 22.292], [0.46, 9.504, 18.641], [1.573, 0.731, 24.245], [6.826, 7.725, 24.25], [0.697, 2.29, 18.644], [5.45, 4.225, 22.776], [0.202, 4.228, 22.773], [8.119, 5.974, 23.873], [3.781, 1.046, 16.948], [7.091, 2.414, 20.079], [1.306, 6.336, 15.662], [1.836, 6.049, 20.162], [0.822, 7.521, 13.299], [4.016, 4.224, 24.3], [5.45, 0.723, 22.776], [9.263, 0.727, 24.301], [0.451, 7.76, 20.615], [1.611, 9.476, 22.291], [1.609, 9.135, 15.85], [9.266, 4.226, 24.299], [8.383, 9.581, 18.422], [2.955, 4.389, 20.462], [9.582, 2.479, 22.483], [6.187, 0.122, 15.954], [8.448, 6.04, 18.527], [8.117, 9.474, 23.875], [9.587, 9.479, 22.486], [4.334, 2.474, 22.486], [7.12, 9.517, 20.203], [5.711, 0.693, 20.638], [6.86, 5.976, 22.29], [9.585, 5.976, 22.48], [5.82, 6.058, 18.704], [5.512, 2.145, 16.316], [5.731, 7.785, 20.627], [1.921, 2.535, 20.226], [8.116, 2.476, 23.876], [4.335, 9.473, 22.483], [6.862, 9.47, 22.292], [6.825, 4.228, 24.246], [1.575, 7.725, 24.243], [4.388, 4.394, 19.008], [1.611, 5.973, 22.287], [9.718, 7.686, 18.882], [3.254, 9.397, 18.585], [4.336, 5.974, 22.483], [0.199, 0.729, 22.776], [8.285, 0.767, 20.329], [2.948, 0.669, 20.416], [6.011, 1.863, 18.397], [1.845, 9.448, 20.18], [4.372, 0.655, 18.959], [9.267, 7.724, 24.296], [0.453, 0.69, 20.652], [0.202, 7.725, 22.771], [5.454, 7.723, 22.776], [2.866, 5.973, 23.872], [2.865, 2.475, 23.874], [4.015, 7.723, 24.3], [7.215, 5.944, 20.167], [2.867, 9.472, 23.874], [6.859, 2.474, 22.293], [6.822, 0.724, 24.246], [4.492, 7.773, 18.99], [8.554, 2.43, 18.348], [6.024, 5.802, 16.482], [2.542, 4.568, 13.708], [0.491, 4.231, 20.6], [4.782, 10.333, 12.445], [0.634, 0.738, 14.137], [3.513, 8.428, 13.768], [3.012, 7.729, 20.446], [8.505, 9.255, 14.915], [9.81, 4.302, 18.8], [5.226, 3.982, 17.171], [1.788, 0.815, 16.039], [5.102, 7.745, 16.778], [3.278, 0.552, 14.488], [3.211, 7.513, 15.724], [5.844, 9.443, 18.608], [9.804, 1.025, 16.692], [8.571, 7.418, 12.673], [7.257, 9.12, 16.535], [10.328, 8.006, 15.007], [8.266, 7.786, 20.336], [0.697, 4.447, 14.809], [3.291, 6.09, 18.496], [2.288, 7.704, 11.929]]}, "run_times": ["melt and quench of 2 cells with the learned potential PET-MAD, 64 runs (168 atoms): 2,762 to 5,632 s each on 4 vCPUs (AMD EPYC, Intel Xeon).", "r²SCAN relaxation, 128 runs (168 atoms): 359 to 2,607 s each on 16 vCPUs (AMD EPYC, Intel Xeon).", "HSE06 single point, 4 runs (168 atoms): 468 to 1,078 s each on 16 vCPUs (AMD EPYC, Intel Xeon)."]}